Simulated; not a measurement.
{"formula": "C6H4ClIO", "space_group": "P2_1/c", "property": "effective masses", "method": {"name": "r²SCAN+rVV10 without spin–orbit coupling or phonons, as the bare bands' conductivity masses, averaged over each edge's carriers at 300 K", "program": "The DFT code and BoltzTraP2 26.3.1", "known_error": "We have no test on crystals of molecules or on bands as narrow as its electrons', whose masses depend strongly on the functional, and whose real carriers often hop as small polarons."}, "notes": ["A carrier's mass is the harmonic mean over directions.", "The distance to the next band is the least at one k-point, among the states within 0.1 eV of the edge.", "A density-of-states mass gives the effective density of states at 300 K, and can lie under the conductivity mass where a band isn't parabolic.", "Spin–orbit coupling on its heavy atoms can change the masses markedly.", "Coordinates of k are in the reciprocal axes of the conventional cell.", "The remaining notes are on the crystal's structure and ground state.", "In a crystal of molecules, the gap in r²SCAN+rVV10 was typically 35 to 45% narrower than by G₀W₀ in our tests."], "structure": {"cell": {"a": 11.104, "b": 4.177, "c": 15.794, "beta": 107.08}, "sites": [["C", "4e", 0.1416, 0.1134, 0.1397], ["C", "4e", 0.1628, 0.5096, 0.7246], ["C", "4e", 0.2298, 0.0605, 0.0942], ["C", "4e", 0.2704, 0.6862, 0.7648], ["C", "4e", 0.339, 0.6134, 0.6344], ["C", "4e", 0.3578, 0.737, 0.7191], ["H", "4e", 0.0207, 0.2183, 0.2469], ["H", "4e", 0.0566, 0.2482, 0.1089], ["H", "4e", 0.286, 0.7199, 0.3311], ["H", "4e", 0.4422, 0.6264, 0.2495], ["O", "4e", 0.0764, 0.0336, 0.2707], ["I", "4e", 0.1889, 0.2403, 0.9653], ["Cl", "4e", 0.454, 0.6785, 0.5825]], "relaxed_in": "r²SCAN+rVV10", "starting_structure": "a measured one from the Crystallography Open Database"}, "values": {"electron_mass_mₑ": 4.9, "electron_masses_by_direction_mₑ": {"along b": 2.8, "at 6° from the normal to the ab plane": 5.2, "at 6° from a": 16}, "electron_density_of_states_mass_mₑ": 4.1, "effective_density_of_conduction_states_at_300_K_per_cm3": 2.1e+20, "conduction_bottom_at": "Γ", "distance_to_the_next_conduction_band_eV": 0.0, "hole_mass_mₑ": 2.9, "hole_masses_by_direction_mₑ": {"along b": 2.0, "along c": 2.0, "normal to the bc plane": 20}, "hole_density_of_states_mass_mₑ": 3.0, "effective_density_of_valence_states_at_300_K_per_cm3": 1.3e+20, "valence_top_at": "zone-boundary point k = (0.5, 0, 0)", "distance_to_the_next_valence_band_eV": 0.0}, "ground_state": {"method": "r²SCAN+rVV10", "program": "dft", "energy_above_hull_meV_per_atom": 264, "magnetic_order": "none"}, "notes_on_the_results": {"notes": ["The remaining notes are on the crystal's structure and ground state.", "Its volume ends 5% smaller than in the measured structure from which it began. The calculation leaves out thermal and zero-point expansion."]}, "run_times": {"this_property": ["r²SCAN+rVV10 single point with band energies, 6 runs (52 atoms, 16 k-points): from 17 s (bands at 25 k-points) to 2.4 min (bands at 320 k-points) on 16 vCPUs, summing to 7.1 min.", "BoltzTraP2, band interpolation and Boltzmann transport (52 atoms, 12 bands, 453 irreducible k-points): 10 s on 4 vCPUs (Intel Xeon).", "Together these used 1.9 vCPU-hours."]}}